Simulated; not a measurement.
{"formula": "Ca2ZnIrO6", "space_group": "C2/m", "property": "electronic permittivity and Born charges", "method": {"name": "HSE06 perturbation theory, with the ions held, on the structure from r²SCAN, in its magnetic order and averaged over that order's domains", "program": "dft", "known_error": "In our tests of HSE06 on 15 magnetic insulators, beside four in which it gave no value or didn't finish, the electronic permittivity was typically 6% from the measured one, and no crystal's mean error was much over 10%, except in two compounds of Eu, whose values were 20 and 51% too high, but no tested crystal had a moment on a 4d or 5d metal."}, "notes": ["The indices and the reflectance, at normal incidence, hold well below the gap and above the vibrations, and the polarisability is by Clausius and Mossotti's relation. A single permittivity is a mean over directions, and the single index and the reflectance follow from the mean electronic permittivity. The principal indices are listed lowest first, and the birefringence is their spread.", "Tensors have x along a and y in the plane of a and b, and a Born tensor is that of the atom at its site's listed position, with a row for each direction of the field. An element's sites are numbered in the structure's order.", "The structure's stability wasn't tested in HSE06.", "The values leave out spin–orbit coupling.", "The remaining notes are on the crystal's structure and ground state.", "With spin–orbit coupling a gap in r²SCAN is usually too narrow, so it needn't be nearer the real one than the gap without.", "The magnetic orders were compared without spin–orbit coupling, which is strong on Ir, and can change which is lowest.", "r²SCAN can choose the wrong magnetic order, or give one to a crystal that really has none."], "caution": "Some of these results are doubtful; see the notes after them.", "structure": {"cell": {"a": 9.444, "b": 5.451, "c": 5.508, "beta": 124.85}, "sites": [["Ca", "4i", 0.2491, 0, 0.7315], ["Zn", "2a", 0, 0, 0], ["Ir", "2d", 0, 0.5, 0.5], ["O", "4i", 0.2627, 0, 0.1623], ["O", "8j", 0.0564, 0.2545, 0.3165]], "relaxed_in": "r²SCAN", "starting_structure": "a calculated one from the Alexandria database"}, "values": {"electronic_permittivity": 5.82, "refractive_index": 2.41, "principal_refractive_indices": [2.375, 2.428, 2.433], "birefringence": 0.059, "reflectance_below_the_gap": 0.171, "electronic_polarisability_Å3_per_formula_unit": 17.1, "electronic_permittivity_tensor": [[5.78, 0, 0.14], [0, 5.89, 0], [0.14, 0, 5.78]], "born_charges_e": [{"site": "Ca", "mean": 2.48, "tensor": [[2.49, 0, 0.17], [0, 2.47, 0], [-0.32, 0, 2.47]]}, {"site": "Zn", "mean": 3.47, "tensor": [[3.41, 0, -0.6], [0, 3.45, 0], [0.71, 0, 3.54]]}, {"site": "Ir", "mean": 7.03, "tensor": [[7.23, 0, 0.39], [0, 6.98, 0], [-0.16, 0, 6.88]]}, {"site": "O1", "mean": -2.58, "tensor": [[-2.67, 0, -1.3], [0, -1.57, 0], [-1.15, 0, -3.5]]}, {"site": "O2", "mean": -2.57, "tensor": [[-2.57, 0.95, 0.62], [1.15, -3.05, -0.69], [0.59, -0.68, -2.09]]}]}, "ground_state": {"method": "r²SCAN", "program": "dft", "energy_above_hull_meV_per_atom": 14, "magnetic_order": "antiferromagnetic"}, "notes_on_the_results": {"notes": ["Where the gap without exact exchange is narrow or closed, as it is here, HSE06's electronic permittivity can be far off.", "The remaining notes are on the crystal's structure and ground state.", "Without a U, the gap in r²SCAN of a compound with moments on an open d shell can be several times too narrow."]}, "run_times": {"this_property": ["HSE06 single point (20 atoms, 36 k-points, spin-polarised): 43 s on 16 vCPUs (Intel Xeon).", "HSE06 DFPT permittivity and Born charges with their ground state (20 atoms, 36 k-points, further k-points of its own for the field's response, spin-polarised): 8.8 min on 32 vCPUs (Intel Xeon).", "Together these used 4.9 vCPU-hours."]}}